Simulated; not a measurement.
{"material": "AlN with La on 50% of the cation sites, stress-free", "series": ["AlN with 24 X on cation sites, in a cell of 48 formula units, stress-free: the element X changes", "AlN with n La on cation sites, in a cell of 48 formula units, stress-free: the number n changes"], "method": "Plane-wave PAW DFT in our DFT code, with static nuclei, in a neutral periodic cell of 48 formula units, Al24La24N48. Structures were searched with the learned potential PET-MAD, which also proposed the steps, and relaxed on r²SCAN+rVV10's forces at the k-point (¼, ¼, ¼). Values in r²SCAN, PBEsol and LDA are each relaxed again in that functional, on its own lattice, and HSE06's are single points on the r²SCAN+rVV10 structures. Energies, gaps and charges are taken on four k-points that include Γ, after a search for lower electronic states, which also tries spin in the main method, and in the others if the gap is narrow. A gap is between the last filled and the first empty level there, a defect's included. The smooth cutoff is centred at 570 eV. The cell's size and c/a are free, and it keeps its hexagonal or cubic shape. The cations are in one fixed quasi-random arrangement. Coordinations are Hoppe's effective ones, with their weighted bond lengths. Rock salt and zinc blende have a quasi-random arrangement of their own. Two cells' levels are lined up by the mean electrostatic potential at their N atoms. There is no vibrational, surface or interface energy.", "known_errors": ["The checks against measurements give mean differences, for r²SCAN+rVV10 unless another method is named. Our marks were set beforehand. A value's is in brackets, and changes between compositions or stresses have to be within 50% of their size, with 80% going the right way.", "The lattice constant a, against AlScN and GaScN films: 0.8% off on 13 values (mark 1%); the changes are 31% off; 9 of 9 go the right way. This met our marks.", "The ratio c/a, against AlScN, AlBN, GaScN and ZnMgO films: 0.9% off on 20 values (mark 1.5%); the changes are 33% off; 12 of 12 go the right way. This met our marks.", "The HSE06 gap, against AlScN, AlBN, AlYN and ZnMgO films: 12% off on 13 values (mark 10%); the changes are 39% off; 7 of 8 go the right way. This missed our marks.", "The dopant's share past which rock salt is lower than wurtzite, against where it first appears in films: 33% off on 4 values (mark 25%). This missed our marks. It's 49% against 35 to 40% in AlScN, 37% against 58% in ZnMgO, and 19% against 30% in AlCrN.", "Other dopants weren't checked, nor the effects of vacancies or strain.", "VASP's r²SCAN+rVV10 differs by 1% on 7 energies (of 339 meV per formula unit on average).", "In undoped crystals, on 33 energies (of 350 meV per formula unit on average), the differences from the RPA are 3% for r²SCAN+rVV10, 5% for r²SCAN, 9% for PBEsol, 6% for LDA and 4% for HSE06.", "A doped cell's stress-free phases are searched twice, the second time harder. So a lower form may remain.", "Another quasi-random arrangement of the dopants changed 36 energies between phases by 5% on average, and 27 meV per formula unit at most."], "phases": {"wurtzite": {"search": "PET-MAD relaxed 27 starts, of which 0 kept this phase, and r²SCAN+rVV10 refined 2.", "not_found": "In r²SCAN+rVV10 it stayed polar, but distorted past our own limit of 0.40 Å rms. It ended with a mean buckling of 0.58 Å, 1 column flat, and its atoms 0.46 Å rms sideways from their sites."}, "rock salt": {"search": "PET-MAD relaxed 27 starts, of which 0 kept this phase, and r²SCAN+rVV10 refined 2.", "not_found": "In r²SCAN+rVV10 it distorted past our own limit of 0.40 Å rms. It ended 0.96 Å rms from that lattice's sites."}, "zinc blende": {"search": "PET-MAD relaxed 27 starts, of which 0 kept this phase, and r²SCAN+rVV10 refined 2.", "not_found": "In r²SCAN+rVV10 it distorted past our own limit of 0.40 Å rms. It ended 0.55 Å rms from that lattice's sites."}}, "r²SCAN+rVV10_structure_of_the_wurtzite_start's_end": {"cell_A": [[10.807, 0.0, 0.0], [0.0, 12.479, 0.0], [0.0, 0.0, 10.927]], "fractional_positions": {"Al": "0.0100 0.0087 0.9869; 0.1577 0.2365 0.9862; 0.9984 0.0378 0.4959; 0.1290 0.2605 0.5039; 0.9913 0.1780 0.7430; 0.1312 0.3998 0.7527; 0.9769 0.6579 0.2779; 0.9819 0.4803 0.5230; 0.9826 0.6518 0.7447; 0.3258 0.1967 0.2556; 0.4980 0.4093 0.2606; 0.5794 0.2731 0.5140; 0.5290 0.9219 0.2660; 0.5261 0.9834 0.7502; 0.8306 0.2439 0.9661; 0.6898 0.0221 0.4971; 0.8489 0.2535 0.5168; 0.6912 0.1755 0.7276; 0.8301 0.4031 0.7412; 0.6626 0.4890 0.9929; 0.8345 0.9133 0.2732; 0.6921 0.4828 0.5081; 0.8252 0.6663 0.5249; 0.6950 0.6325 0.7598", "La": "0.9742 0.1563 0.2272; 0.1337 0.4052 0.2509; 0.9667 0.4893 0.9776; 0.1455 0.7539 0.0096; 0.1591 0.9292 0.2343; 0.1264 0.7596 0.4889; 0.1638 0.9379 0.7489; 0.3657 0.0255 0.0085; 0.5379 0.2625 0.9930; 0.3526 0.0346 0.4720; 0.3302 0.2046 0.7223; 0.5128 0.4443 0.7319; 0.3187 0.4618 0.0086; 0.5108 0.7417 0.9561; 0.3379 0.6661 0.2627; 0.3274 0.4531 0.4905; 0.5256 0.7557 0.5361; 0.2967 0.6452 0.7388; 0.7252 0.0066 0.9920; 0.6298 0.1463 0.2583; 0.7978 0.4024 0.2544; 0.8451 0.7610 0.0075; 0.6682 0.6694 0.2436; 0.8468 0.9089 0.6952", "N": "0.9606 0.9799 0.1561; 0.1757 0.2246 0.1615; 0.9886 0.1859 0.4478; 0.1170 0.4080 0.4590; 0.0048 0.0422 0.6684; 0.1224 0.2625 0.6798; 0.9969 0.1636 0.9332; 0.1360 0.3785 0.9287; 0.9551 0.5261 0.1954; 0.1327 0.7318 0.2481; 0.9688 0.6235 0.4551; 0.1420 0.9578 0.4429; 0.9874 0.4896 0.7086; 0.1125 0.7503 0.7050; 0.9938 0.6625 0.9143; 0.1720 0.9518 0.9745; 0.3909 0.0406 0.2380; 0.4693 0.2710 0.2040; 0.2885 0.2218 0.4312; 0.5591 0.4023 0.4338; 0.3680 0.0110 0.7008; 0.5478 0.2568 0.6760; 0.3261 0.1996 0.9337; 0.5132 0.4366 0.9339; 0.3380 0.4753 0.2586; 0.4924 0.7870 0.2009; 0.3321 0.6689 0.4936; 0.5522 0.9432 0.4370; 0.2875 0.4591 0.7154; 0.5273 0.6787 0.7335; 0.3148 0.6519 0.9717; 0.5403 0.9268 0.9038; 0.6839 0.9656 0.2025; 0.7952 0.2331 0.1371; 0.6983 0.1784 0.4615; 0.8374 0.4017 0.4748; 0.6693 0.0277 0.6719; 0.8422 0.2531 0.6919; 0.6988 0.1672 0.8964; 0.7899 0.3895 0.9197; 0.6242 0.4838 0.1663; 0.8551 0.7630 0.2412; 0.6796 0.6273 0.4538; 0.8484 0.9664 0.4414; 0.7118 0.4978 0.6780; 0.8281 0.7089 0.6858; 0.7016 0.6272 0.9377; 0.9021 0.9187 0.9009"}}, "run_times": ["one phase's search with PET-MAD, and its r²SCAN+rVV10 relaxations in our DFT code, 3 runs (96 atoms): 494 to 920 s each on 4 vCPUs (AMD EPYC).", "one phase's search with PET-MAD, and its r²SCAN+rVV10 relaxations in our DFT code, 3 runs (96 atoms): 418 to 760 s each on 8 vCPUs (AMD EPYC).", "r²SCAN+rVV10 single points in our DFT code, with a search for lower electronic states and Bader charges (96 atoms): 322 s on 8 vCPUs (AMD EPYC)."]}